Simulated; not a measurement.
{"material": "amorphous SiO₂/largely crystalline HfO₂ with an oxide layer of 50% Al and 50% Ta, at 10.9×10¹⁴ cations/cm²", "family": "thinner and thicker dipole layers between amorphous silica and largely crystalline hafnia", "design": {"dopant": "Ta", "codopant": "Al", "share": 50, "cations": 12}, "added_cations_1e14_per_cm2": {"Al": 5.44, "Ta": 5.44}, "method": "Learned potentials made this structure. NEP89 quenched the two films, and PET-MAD relaxed them, and then, with every mass set to 25 u, melted the middle of the stack at 5000 K, held it at 3200 K for 4.5 ps, cooled it to 1400 K in 9 ps and then to 100 K, and relaxed it. r²SCAN at 500 eV (PAW, Γ point, dipole correction) then relaxed it for up to 12 steps, towards 0.12 eV/Å. Atoms tagged 0 stayed where the potentials put them, and those tagged 2 moved as one body. The undoped stacks' and crystalline oxides' values were calculated beforehand in the DFT code, with the same PAW files. A threshold shift is the vacuum step of a blank, which is the same stack with a layer of HfO₂, less this stack's. The blank's layer has as many cations as this one. What HSE06 adds to the blank is taken from a blank with eight. No cell was tested for whether bonds still join the silica to the hafnia.", "check_against_measurements": "At this dose the method failed its check. With La, Al and Y, mean shifts from the blank were 0.37 V off, where predicting no shift gives 0.29, though the three came out in the measured order. From the stack with no layer, which wasn't the check's zero, they were 0.20 V off. The measured values were interpolated or scaled from other doses, and the other elements and quantities are unchecked at this one. Measured with Al alone, in other stacks: +40 mV for each 10¹⁴/cm² (Suarez-Segovia et al., IEEE Electron Device Letters), and +0.12 V for 0.56 nm of its oxide (Zheng et al., IEEE Transactions on Electron Devices, 2022). Measured with Ta alone, in other stacks: about +0.1 V from a cap of unknown dose (Sato et al., VLSI Symposium 2008).", "limits": "There is no silicon channel, gate metal or fixed charge, and the layer was put at the interface by hand. The potentials have no explicit long-range electrostatics. PET-MAD's energies favour large dipoles more than r²SCAN's do, so it probably exaggerates differences between layers. The slab's free faces can set its gap. The melt's height is fixed by an assumed volume for each oxide, which the added thickness mostly repeats.", "note": "This is one small glass. Its step scatters from glass to glass by 0.6 to 1.2 V, depending on the layer, so only the mean of many is a prediction. A state's shares are as the DFT code divides it among the atoms, and another division would give other shares.", "zero_of_the_shifts": "The blank only adds HfO₂ to HfO₂, which should shift nothing, yet its vacuum step lies 0.41 ± 0.05 V from that of the stack with no layer, for an unknown cause. So the zero of these shifts is unsure by about that much, and those from the blank were mostly more negative than the measured ones.", "threshold_shift_of_all_cells_V": {"mean": 0.024, "standard_error": 0.073, "cells": 128, "mean_from_the_stack_with_no_layer": 0.434}, "r2SCAN": {"vacuum_step_hafnia_less_silica_eV": -0.838, "slab_gap_eV": 3.732, "highest_filled_state_shares": {"Si": 0.0, "O": 0.95, "Hf": 0.05, "Ta": 0.0, "Al": 0.0}, "lowest_empty_state_shares": {"Si": 0.0, "O": 0.33, "Hf": 0.01, "Ta": 0.65, "Al": 0.01}, "threshold_shift_V": -0.888, "largest_force_left_eV_per_angstrom": 0.097, "dopants": {"Al": {"effective_coordination_number": 4.09, "oxygen_bond_angstrom": 1.769, "share_of_its_oxygens_on_Si": 0.3, "share_of_its_oxygens_on_Hf": 0.35}, "Ta": {"effective_coordination_number": 4.99, "oxygen_bond_angstrom": 1.937, "share_of_its_oxygens_on_Si": 0.12, "share_of_its_oxygens_on_Hf": 0.44}}, "Si_O_Si_bridges": 44, "oxygens_on_one_Si": 8, "O_O_bonds": 0}, "structure_from_the_learned_potentials": {"cell_angstrom": [10.5, 10.5, 30.0], "elements": "Si Si O O O O Si Si O Si Si Si O O Si O O O O O Si Si Si O Si Si O O Si Si O Si O O O O O Si Si O O O O O O O O O O O Si O Si O O O Si O O O Si O O O O O O O O Si Si O O O O O O O O Hf Hf O Hf Hf O O Hf O O Hf Hf O O O Hf O O O O O O O Hf O O Hf Hf Hf Hf O O Hf Hf O O O Hf Hf O O O O O O Hf O O Hf Hf O O O O Hf O O Hf O O O Hf O Hf O Ta O Al O O Ta O O O O Ta O Ta Al Al O O Al O O O Al Al O O O O O O Ta O O O O Ta O", "tags": "010100010111011111010101011000001110111100011011101101011010000110011010122222112222222112211212121211111112222112212221112122121212211111221111111111111111111111111111111111111111", "positions_angstrom": [[0.085, 1.847, 6.095], [1.035, 8.102, 9.118], [5.733, 1.923, 8.757], [1.871, 5.067, 10.046], [9.48, 2.924, 5.464], [9.494, 8.159, 6.035], [8.336, 3.964, 6.09], [0.958, 9.378, 12.017], [6.788, 7.422, 5.805], [2.869, 4.047, 10.883], [6.901, 1.631, 9.841], [4.566, 1.736, 13.54], [6.843, 3.628, 5.516], [3.6, 7.576, 11.87], [4.958, 7.554, 11.033], [3.027, 1.746, 13.124], [5.768, 6.173, 11.271], [10.155, 8.587, 12.582], [8.656, 5.58, 5.986], [7.946, 7.166, 12.61], [0.212, 9.227, 6.386], [0.517, 4.352, 10.606], [4.4, 2.756, 8.362], [7.867, 2.297, 13.676], [8.275, 7.118, 6.467], [8.802, 7.16, 9.516], [1.324, 8.806, 10.536], [4.267, 8.167, 5.023], [3.259, 9.254, 5.774], [3.869, 7.798, 8.142], [1.657, 8.867, 5.662], [5.261, 3.991, 5.777], [5.383, 3.055, 13.025], [8.146, 5.905, 10.293], [2.089, 9.115, 13.16], [4.216, 2.88, 5.152], [5.813, 8.676, 11.764], [6.381, 10.142, 11.972], [7.328, 5.971, 11.696], [3.835, 3.326, 9.801], [1.594, 2.156, 5.546], [10.28, 0.24, 5.899], [2.362, 7.375, 8.57], [4.768, 7.893, 9.475], [0.711, 0.438, 11.9], [8.092, 7.309, 8.087], [8.375, 1.574, 9.17], [1.507, 3.024, 11.143], [7.049, 2.675, 11.067], [3.715, 9.208, 7.344], [6.934, 3.141, 12.613], [8.59, 8.481, 10.444], [5.203, 6.975, 5.702], [7.456, 4.658, 12.594], [8.313, 3.641, 7.671], [7.854, 9.871, 12.609], [8.636, 8.544, 12.086], [0.012, 2.103, 7.696], [10.393, 6.946, 9.287], [4.516, 6.73, 7.142], [3.172, 1.799, 5.823], [5.078, 5.465, 5.077], [3.427, 1.845, 7.434], [10.356, 5.106, 11.829], [9.938, 3.726, 9.65], [3.462, 0.288, 5.266], [4.916, 3.97, 7.389], [6.369, 9.805, 16.241], [6.514, 0.22, 10.48], [9.313, 2.744, 8.564], [3.269, 8.045, 13.397], [0.502, 9.185, 8.004], [5.065, 4.863, 17.728], [4.278, 4.249, 23.164], [1.801, 2.493, 24.922], [4.61, 5.998, 24.976], [9.86, 2.491, 24.976], [1.802, 5.996, 24.922], [2.651, 0.401, 19.341], [9.343, 6.037, 19.261], [3.168, 9.495, 23.449], [7.05, 9.497, 24.92], [5.755, 7.744, 24.55], [0.504, 4.241, 24.551], [4.278, 0.746, 23.165], [1.75, 7.746, 22.963], [0.503, 7.742, 24.55], [5.232, 7.719, 19.323], [3.944, 9.822, 17.407], [0.506, 0.742, 24.551], [8.418, 9.494, 23.448], [10.015, 4.088, 19.227], [5.704, 6.027, 21.173], [9.53, 0.743, 23.164], [3.686, 2.573, 19.596], [7.0, 7.742, 22.963], [7.382, 10.483, 19.044], [1.801, 9.494, 24.922], [0.155, 2.53, 21.512], [7.052, 5.997, 24.923], [6.604, 4.104, 15.879], [2.953, 9.288, 21.337], [6.936, 4.344, 20.858], [2.762, 4.5, 19.458], [5.133, 3.844, 20.166], [1.495, 7.731, 20.874], [1.169, 4.082, 20.795], [3.167, 5.998, 23.449], [5.753, 0.744, 24.551], [4.61, 9.495, 24.975], [7.048, 2.494, 24.92], [4.162, 9.496, 19.79], [9.333, 9.424, 19.402], [9.861, 5.992, 24.973], [1.75, 4.245, 22.966], [3.723, 4.192, 15.248], [8.417, 2.492, 23.45], [8.418, 5.993, 23.448], [4.608, 2.498, 24.977], [8.194, 9.531, 21.249], [2.801, 2.432, 21.375], [8.273, 5.951, 21.214], [9.528, 4.24, 23.165], [7.65, 2.469, 21.168], [3.168, 2.497, 23.448], [7.0, 0.744, 22.964], [5.031, 0.998, 19.973], [5.753, 4.246, 24.552], [10.404, 2.403, 18.158], [6.998, 4.246, 22.966], [8.111, 7.732, 19.289], [1.75, 0.747, 22.964], [9.529, 7.744, 23.161], [6.763, 7.727, 20.818], [6.184, 7.11, 16.431], [2.992, 6.229, 21.336], [6.783, 0.633, 20.906], [0.969, 5.83, 17.144], [4.279, 7.747, 23.162], [9.86, 9.492, 24.975], [1.124, 0.945, 20.861], [0.371, 9.46, 20.837], [4.241, 5.85, 19.776], [5.647, 9.4, 21.185], [6.871, 5.468, 17.1], [0.375, 6.007, 20.726], [1.411, 1.846, 12.527], [3.477, 7.332, 16.775], [1.103, 0.81, 17.074], [4.835, 3.249, 16.366], [9.988, 0.594, 14.868], [3.527, 2.284, 17.52], [9.176, 4.431, 14.69], [8.866, 5.701, 17.056], [9.343, 2.35, 14.907], [1.495, 2.479, 19.32], [4.874, 8.526, 16.208], [0.025, 10.163, 16.261], [10.34, 5.003, 16.009], [3.036, 6.734, 14.209], [4.779, 1.736, 15.148], [10.372, 4.536, 13.426], [7.392, 5.068, 18.959], [9.945, 0.887, 19.439], [9.123, 9.879, 17.306], [2.755, 0.668, 17.58], [2.782, 5.069, 14.039], [8.62, 1.91, 16.727], [0.11, 3.26, 16.33], [0.209, 2.757, 13.47], [4.375, 8.794, 14.433], [0.147, 7.792, 18.844], [1.063, 5.132, 14.527], [1.696, 7.465, 17.464], [1.007, 8.705, 16.282], [3.178, 4.566, 12.353], [2.689, 7.72, 19.191], [5.398, 0.496, 12.894], [7.316, 0.55, 17.26], [6.116, 1.93, 17.433]]}, "structure_after_r2SCAN": {"cell_angstrom": [10.5, 10.5, 30.0], "elements": "Si Si O O O O Si Si O Si Si Si O O Si O O O O O Si Si Si O Si Si O O Si Si O Si O O O O O Si Si O O O O O O O O O O O Si O Si O O O Si O O O Si O O O O O O O O Si Si O O O O O O O O Hf Hf O Hf Hf O O Hf O O Hf Hf O O O Hf O O O O O O O Hf O O Hf Hf Hf Hf O O Hf Hf O O O Hf Hf O O O O O O Hf O O Hf Hf O O O O Hf O O Hf O O O Hf O Hf O Ta O Al O O Ta O O O O Ta O Ta Al Al O O Al O O O Al Al O O O O O O Ta O O O O Ta O", "tags": "010100010111011111010101011000001110111100011011101101011010000110011010122222112222222112211212121211111112222112212221112122121212211111221111111111111111111111111111111111111111", "positions_angstrom": [[0.085, 1.847, 6.095], [1.02, 8.077, 9.102], [5.733, 1.923, 8.757], [1.864, 5.036, 10.081], [9.48, 2.924, 5.464], [9.494, 8.159, 6.035], [8.336, 3.964, 6.09], [0.929, 9.294, 12.019], [6.788, 7.422, 5.805], [2.848, 3.985, 10.893], [6.903, 1.581, 9.819], [4.538, 1.634, 13.48], [6.843, 3.628, 5.516], [3.6, 7.479, 11.849], [4.957, 7.49, 11.015], [3.006, 1.639, 13.042], [5.766, 6.104, 11.222], [10.14, 8.493, 12.601], [8.656, 5.58, 5.986], [7.926, 7.088, 12.6], [0.212, 9.227, 6.386], [0.508, 4.316, 10.619], [4.4, 2.756, 8.362], [7.825, 2.175, 13.62], [8.275, 7.118, 6.467], [8.804, 7.114, 9.506], [1.296, 8.734, 10.539], [4.267, 8.167, 5.023], [3.259, 9.254, 5.774], [3.869, 7.798, 8.142], [1.657, 8.867, 5.662], [5.261, 3.991, 5.777], [5.352, 2.975, 13.023], [8.156, 5.851, 10.278], [2.075, 9.022, 13.139], [4.216, 2.88, 5.152], [5.826, 8.599, 11.737], [6.389, 10.069, 11.915], [7.317, 5.898, 11.671], [3.825, 3.304, 9.8], [1.594, 2.156, 5.546], [10.28, 0.24, 5.899], [2.362, 7.375, 8.57], [4.766, 7.878, 9.469], [0.672, 0.349, 11.876], [8.092, 7.309, 8.087], [8.385, 1.564, 9.161], [1.479, 2.96, 11.119], [7.008, 2.608, 11.054], [3.715, 9.208, 7.344], [6.9, 3.062, 12.599], [8.603, 8.42, 10.449], [5.203, 6.975, 5.702], [7.426, 4.581, 12.569], [8.313, 3.641, 7.671], [7.845, 9.801, 12.589], [8.625, 8.467, 12.089], [0.012, 2.103, 7.696], [10.391, 6.902, 9.244], [4.516, 6.73, 7.142], [3.172, 1.799, 5.823], [5.078, 5.465, 5.077], [3.427, 1.845, 7.434], [10.339, 5.032, 11.858], [9.928, 3.733, 9.643], [3.462, 0.288, 5.266], [4.916, 3.97, 7.389], [6.267, 9.594, 16.214], [6.548, 0.142, 10.421], [9.313, 2.744, 8.564], [3.224, 7.918, 13.37], [0.502, 9.185, 8.004], [4.966, 4.639, 17.689], [4.104, 3.999, 23.116], [1.628, 2.244, 24.874], [4.436, 5.749, 24.928], [9.686, 2.241, 24.928], [1.628, 5.746, 24.874], [2.499, 0.158, 19.288], [9.214, 5.801, 19.236], [2.994, 9.246, 23.401], [6.876, 9.247, 24.872], [5.582, 7.495, 24.502], [0.33, 3.991, 24.503], [4.104, 0.497, 23.117], [1.576, 7.496, 22.915], [0.329, 7.492, 24.502], [5.094, 7.482, 19.277], [3.838, 9.605, 17.382], [0.332, 0.492, 24.504], [8.244, 9.244, 23.401], [9.888, 3.85, 19.185], [5.562, 5.784, 21.126], [9.356, 0.493, 23.116], [3.55, 2.339, 19.556], [6.827, 7.492, 22.915], [7.267, 10.268, 18.999], [1.628, 9.244, 24.874], [0.019, 2.283, 21.449], [6.878, 5.747, 24.875], [6.508, 3.887, 15.849], [2.792, 9.053, 21.287], [6.79, 4.098, 20.812], [2.624, 4.264, 19.417], [4.994, 3.61, 20.114], [1.349, 7.494, 20.833], [1.028, 3.841, 20.75], [2.993, 5.748, 23.401], [5.579, 0.495, 24.503], [4.436, 9.245, 24.928], [6.874, 2.244, 24.873], [4.018, 9.263, 19.747], [9.195, 9.187, 19.356], [9.687, 5.742, 24.926], [1.576, 3.995, 22.918], [3.627, 4.007, 15.236], [8.243, 2.242, 23.402], [8.244, 5.743, 23.4], [4.434, 2.248, 24.929], [8.035, 9.289, 21.199], [2.658, 2.178, 21.324], [8.12, 5.706, 21.173], [9.354, 3.991, 23.117], [7.497, 2.224, 21.132], [2.994, 2.247, 23.401], [6.826, 0.494, 22.916], [4.89, 0.76, 19.926], [5.579, 3.996, 24.504], [10.29, 2.17, 18.125], [6.824, 3.996, 22.918], [7.974, 7.493, 19.249], [1.576, 0.497, 22.916], [9.355, 7.494, 23.114], [6.612, 7.49, 20.772], [6.084, 6.89, 16.387], [2.841, 5.989, 21.287], [6.632, 0.392, 20.86], [0.898, 5.593, 17.137], [4.105, 7.497, 23.114], [9.686, 9.242, 24.928], [0.985, 0.694, 20.816], [0.206, 9.21, 20.799], [4.1, 5.61, 19.741], [5.497, 9.164, 21.137], [6.774, 5.25, 17.066], [0.23, 5.774, 20.688], [1.38, 1.756, 12.488], [3.367, 7.136, 16.733], [0.994, 0.589, 17.027], [4.736, 3.037, 16.343], [9.929, 0.407, 14.804], [3.426, 2.047, 17.474], [9.108, 4.264, 14.671], [8.779, 5.482, 17.034], [9.29, 2.166, 14.876], [1.371, 2.249, 19.269], [4.778, 8.305, 16.187], [-0.084, 9.955, 16.204], [10.25, 4.81, 16.004], [2.938, 6.605, 14.163], [4.727, 1.56, 15.087], [10.318, 4.396, 13.429], [7.275, 4.818, 18.917], [9.829, 0.647, 19.384], [9.014, 9.669, 17.25], [2.642, 0.436, 17.536], [2.716, 4.931, 14.05], [8.517, 1.695, 16.652], [0.014, 3.055, 16.297], [0.168, 2.625, 13.44], [4.337, 8.635, 14.402], [0.011, 7.561, 18.793], [1.002, 4.969, 14.546], [1.571, 7.251, 17.426], [0.872, 8.481, 16.237], [3.154, 4.458, 12.372], [2.546, 7.497, 19.145], [5.374, 0.42, 12.8], [7.216, 0.336, 17.216], [6.028, 1.726, 17.411]]}, "run_times": ["melt and quench of 2 cells with the learned potential PET-MAD, 64 runs (180 atoms): 3,320 to 6,117 s each on 4 vCPUs (AMD EPYC, Intel Xeon).", "r²SCAN relaxation, 128 runs (180 atoms): 128 to 906 s each on 16 vCPUs (AMD EPYC, Intel Xeon).", "HSE06 single point, 4 runs (180 atoms): 454 to 671 s each on 16 vCPUs (AMD EPYC)."]}